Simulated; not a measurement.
{"formula": "Ca3AuGa3Ge2", "space_group": "P-62m", "property": "electric field gradients and quadrupole couplings", "method": {"name": "r²SCAN", "program": "dft", "known_error": "These runs use's own PAW data, which differ from the ground state's."}, "notes": ["The gradients are for atoms at rest. Vzz is the tensor's principal value of largest size. A coupling is the size of eQVzz/h, for the isotope's tabulated quadrupole moment Q (Stone, IAEA, INDC(NDS)-0833, 2021).", "Spin–orbit coupling is left out, which can move the gradients at and beside Au. In our tests it moved some heavy elements' by next to nothing, and Bi's in Bi₂Se₃ by over half."], "caution": "Some of these results are doubtful; see the notes after them.", "values": {"sites": {"Ca": {"Vzz_1e21_V_per_m2": -0.86, "asymmetry": 0.55, "isotope": "43Ca", "quadrupole_coupling_size_MHz": 0.85, "highest_NQR_line_MHz": 0.176}, "Au": {"Vzz_1e21_V_per_m2": -2.5, "asymmetry": 0.0, "Vzz_axis": "along c", "isotope": "197Au", "quadrupole_coupling_size_MHz": 33.0, "highest_NQR_line_MHz": 16.5}, "Ga": {"Vzz_1e21_V_per_m2": -4.6, "asymmetry": 0.16, "isotope": "69Ga", "quadrupole_coupling_size_MHz": 19.0, "highest_NQR_line_MHz": 9.56}, "Ge": {"Vzz_1e21_V_per_m2": -15.8, "asymmetry": 0.0, "isotope": "73Ge", "quadrupole_coupling_size_MHz": 74.8, "highest_NQR_line_MHz": 12.5}}}, "structure": {"cell": {"a": 7.02, "c": 4.371}, "sites": [["Ca", "3f", 0.4241, 0, 0], ["Au", "1a", 0, 0, 0], ["Ga", "3g", 0.7584, 0, 0.5], ["Ge", "2d", "1/3", "2/3", 0.5]], "relaxed_in": "r²SCAN", "starting_structure": "a calculated one from the Alexandria database"}, "ground_state": {"method": "r²SCAN", "program": "dft", "energy_above_hull_meV_per_atom": 12, "magnetic_order": "none"}, "notes_on_the_results": {"notes": ["At Au, a coarser mesh of k-points changes the gradient by 10%.", "By Löwdin's projections in the DFT code, Au's d orbitals hold 9.52 electrons, and dxy + dx²−y² − (dxz + dyz)/2 − dz² is +0.08, with z along the axis of Vzz. These counts move charge from anions to cations, so they compare only between sites with like neighbours, and to about 0.03 electron. A positive imbalance makes Vzz more positive, but uneven p orbitals, which aren't counted, often outweigh it.", "The gradient at Au is less sure than the known error says. Those of linear gold(I) were 11 to 38% too small, and those of square-planar gold(III) up to 1.9 mm/s off, most of all where the measured one is near zero.", "At Ca, Ga and Ge, a coarser mesh of k-points may change the gradient by up to a quarter, or by 0.04 × 10²¹ V/m² where it is small."]}, "run_times": {"this_property": ["r²SCAN single point with electric field gradients (9 atoms, 2,736 k-points): 2.4 min on 4 vCPUs (Intel Xeon).", "r²SCAN single point with electric field gradients on a coarser k-mesh as a check (9 atoms, 1,215 k-points): 33 s on 4 vCPUs (Intel Xeon).", "r²SCAN single point (9 atoms, 539 k-points): 27 s on 4 vCPUs (AMD EPYC).", "Together these used 14 vCPU-minutes."]}}